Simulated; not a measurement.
{"formula": "BaZnP2O7", "space_group": "P-1", "property": "the electronic and static permittivities, Born charges and optical vibrations at Γ", "method": {"name": "the dielectric response, starting from the crystal as relaxed in r²SCAN0", "program": "our DFT code", "run_in": "r²SCAN0", "as_run": ["Our DFT code calculated the response to a field and the vibrations at Γ by perturbation theory in r²SCAN0, for the relaxed crystal. The force constants come from a coarser k-mesh than usual, and are corrected by the change that r²SCAN shows between the two."], "by_quantity": ["birefringence: r²SCAN0, of the electrons alone, at long wavelengths; in size", "refractive index: r²SCAN0, of the electrons alone, at long wavelengths"], "in_general": "Perturbation theory gives the electronic permittivity and, except in most magnets, the Born charges. Where it can't take the ground state's functional, another stands in. Harmonic vibrations give the ions' part. Against measurements, r²SCAN's electronic permittivity was typically 5% off (HSE06's 2%), at worst 31% high or 66% low, and the top frequency 3%. Across 120 crystals, r²SCAN's static permittivity was typically 4% off below 20, and 21% above. Our DFT code gives the electrons' response and force constants. A repeat uses VASP. Our own scripts take slopes where runs give only forces or Berry phases, impose symmetry and sum rules, find the modes, and apply Gonze and Lee's formulas."}, "notes": ["Our DFT code calculated the response to a field and the vibrations at Γ by perturbation theory in r²SCAN0, for the relaxed crystal. The force constants come from a coarser k-mesh than usual, and are corrected by the change that r²SCAN shows between the two."], "structure": {"cell": {"a": 5.29, "b": 7.332, "c": 7.561, "alpha": 102.57, "beta": 92.44, "gamma": 94.2}, "sites": [["Ba", "2i", 0.2013, 0.2773, 0.4321], ["Zn", "2i", 0.1991, 0.1116, 0.8948], ["P", "2i", 0.2982, 0.7688, 0.2852], ["P", "2i", 0.2949, 0.6892, 0.9001], ["O", "2i", 0.0706, 0.8857, 0.2968], ["O", "2i", 0.1121, 0.8444, 0.9065], ["O", "2i", 0.2151, 0.5228, 0.754], ["O", "2i", 0.2707, 0.629, 0.0899], ["O", "2i", 0.2952, 0.6521, 0.425], ["O", "2i", 0.4326, 0.2308, 0.1029], ["O", "2i", 0.4545, 0.1107, 0.7042]], "relaxed_in": "r²SCAN0", "starting_structure": "a measured one from the Crystallography Open Database"}, "values": {"electronic_permittivity": 2.68, "static_permittivity": 8.3, "refractive_index": 1.636, "birefringence": 0.041, "lowest_optical_vibration_at_Γ_in_cm⁻¹": 58, "highest_vibration_at_Γ_without_the_longitudinal_shift_in_cm⁻¹": 1263, "highest_vibration_at_Γ_with_the_longitudinal_shift_in_cm⁻¹": 1305}, "notes_on_the_results": {"notes": ["Electronic permittivity ε∞, with the ions held: principal values of 2.60, 2.69 and 2.74, with a mean of 2.68. Well below the gap and above the vibrations, the mean gives a refractive index of 1.636, and the birefringence is 0.041.", "Born charges in e, as means over directions, with their range over an element's sites: Ba +2.75, Zn +2.27, P +3.46 to +3.51, O −1.80 to −1.64.", "Static permittivity, with the ions free and the cell held: principal values of 6.60, 8.38 and 9.77, with a mean of 8.25. Of the 5.58 that the ions add to the mean, 0.97 comes from the vibration at 145 cm⁻¹ (kinetic energy 41% Ba, 39% O and 14% P), 0.84 from that at 73 cm⁻¹ (48% Ba, 25% O and 20% Zn) and 0.73 from that at 120 cm⁻¹ (64% O, 16% Zn and 14% P). The polar vibrations' mean frequency, weighted by what each adds and taken over inverse squares, is 126 cm⁻¹.", "Optical vibrations at Γ, without the longitudinal shift, run from 58 to 1263 cm⁻¹, and number 63. The lowest one's kinetic energy is 43% Ba, 25% Zn and 23% O, and the highest one's 57% O and 43% P. With the field that a long polar wave brings, the highest frequency in any direction is 1305 cm⁻¹."]}, "run_times": {"this_calculation": ["Our DFT code, r²SCAN0 DFPT Γ-point phonons with their ground state (22 atoms, 18 k-points): 1.8 h on 16 vCPUs (Intel Xeon).", "Our DFT code, r²SCAN DFPT Γ-point phonons with their ground state, 2 runs (22 atoms): 29 s (36 k-points) and 44 s (18 k-points) on 16 vCPUs.", "Our DFT code, r²SCAN0 single point (22 atoms, 12 k-points): 11 s on 16 vCPUs (AMD EPYC).", "Our DFT code, r²SCAN0 DFPT permittivity and Born charges with their ground state (22 atoms, 12 k-points): 3.6 min on 16 vCPUs (AMD EPYC).", "Together these used 30 vCPU-hours."]}}